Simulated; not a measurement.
{"formula": "V2Fe2Co", "space_group": "Cmc2_1", "property": "relaxed structure and formation energy", "method": {"name": "r²SCAN", "program": "dft", "known_error": "On magnetic metals in our tests, it missed measured formation enthalpies by 0.08 eV per atom and volumes by 2% on average. Its competing phases and elements may have used any of our builds. Put on one zero, their energies agreed within 0.13 meV per atom in nine of ten, but about one magnetic run in fifty ended in another state."}, "notes": ["A learned potential took the relaxation's first steps, and DFT finished it. No distortion of lower symmetry was looked for, except any that an order of spins or orbitals brings, so the crystal may be unstable against one.", "The hull is built from a list of measured and predicted phases of these elements, in the same method. Most of those were relaxed by a learned potential and then loosely by DFT, which in a few left the potential's cell as it was.", "In our tests the cohesive energies of 22 transition metals missed by 0.4 eV per atom on average, and a compound carries its elements' errors in proportion.", "The states at the Fermi level are averaged over about 0.1 eV.", "A label such as V1 counts that element's sites, in the structure's order.", "The formation energy is relative to bcc V, ferromagnetic bcc Fe and ferromagnetic fcc Co (lower in r²SCAN than its usual form).", "Our list of phases has no other structure of this formula, so none was compared.", "r²SCAN puts the magnetic metals Cr, Fe and Co too low in energy beside many of their compounds, so one that has been made can seem unstable, most of all where that element is among its competing phases. In our tests, the formation energies of CoSb, Co₂P, Zr₂Co, HfCo₂, FeGe, FeSi and Cr₃Si lay about 0.1 to 0.2 eV per atom above measured ones, but those of Pt's alloys with Cr or Fe (CrPt₃, FePt, FePt₃ and Fe₃Pt) lay about as far below.", "r²SCAN can give a metal moments that are too large, or that the real one lacks, and can choose the wrong order."], "values": {"formation_energy_eV_per_atom": 0.061, "energy_above_hull_meV_per_atom": 220, "cohesive_energy_eV_per_atom": 4.62, "band_gap_eV": 0.0, "states_at_fermi_level_per_eV_per_atom": 0.81, "unenhanced_sommerfeld_coefficient_mJ_per_K2_per_mol_of_atoms": 1.9, "density_g_per_cm3": 7.51, "volume_Å3_per_atom": 12.05, "magnetic_order": "ferrimagnetic", "kind_of_order_is_decided_in_this_method": true, "net_moment_μB_per_formula_unit": 3.03, "dimensions_of_bonding": 3, "is_polar": true, "nearest_neighbours_Å": {"Fe–Fe": 2.37, "V–Co": 2.43, "V–Fe": 2.43}, "neighbours": {"V1": "3 Co (1 at 2.43, 1 at 2.45 and 1 at 2.47 Å), 7 Fe (6 at 2.47 to 2.80 and 1 at 3.15 Å) and 5 V (1 at 2.70, 2 at 2.94 and 2 at 3.19 Å)", "V2": "6 Fe (5 at 2.43 to 2.48 and 1 at 2.94 Å), 3 Co (2 at 2.45 and 1 at 2.71 Å) and 3 V (1 at 2.70 and 2 at 2.94 Å) [distorted anticuboctahedron]", "Fe1": "2 Fe at 2.37 and 2.80 Å, 7 V (6 at 2.43 to 2.54 and 1 at 3.15 Å) and 3 Co (1 at 2.49 and 2 at 2.74 Å)", "Fe2": "4 Fe (1 at 2.37, 2 at 2.43 and 1 at 2.80 Å), 6 V (3 at 2.47 to 2.48 and 3 at 2.80 to 2.94 Å) and 4 Co (2 at 2.65 and 2 at 2.95 Å)", "Co": "6 V at 2.43 to 2.71 Å and 5 Fe (1 at 2.49, 2 at 2.65 and 2 at 2.74 Å)"}, "shortest_distances_of_other_pairs_Å": {"Co–Co": 3.7}, "lowest_mixture_of_other_formulas": [{"formula": "VFe2", "space_group": "I4/mmm", "share_of_atoms": 0.429, "formation_energy_eV_per_atom": -0.127, "structure_is_by_analogy": true}, {"formula": "V3Co", "space_group": "Pm-3n", "share_of_atoms": 0.343, "formation_energy_eV_per_atom": -0.16, "structure_is_from": "the Materials Project"}, {"formula": "FeCo", "space_group": "Pm-3m", "share_of_atoms": 0.229, "formation_energy_eV_per_atom": -0.219, "structure_is_from": "the Materials Project"}], "energy_above_that_mixture_meV_per_atom": 220}, "structure": {"cell": {"a": 4.14, "b": 11.965, "c": 4.864}, "sites": [["V", "4a", 0, 0.0862, 0], ["V", "4a", 0, 0.3006, 0.1729], ["Fe", "4a", 0, 0.3127, 0.6709], ["Fe", "4a", 0, 0.4992, 0.322], ["Co", "4a", 0, 0.1168, 0.4981]], "relaxed_in": "r²SCAN", "before_relaxation": {"source": "a calculated one from the Alexandria database", "space_group": "Cmc2_1", "cell": {"a": 3.915, "b": 12.223, "c": 4.843}, "sites": [["V", "4a", 0, 0.082, 0], ["V", "4a", 0, 0.2915, 0.1918], ["Fe", "4a", 0, 0.3199, 0.6689], ["Fe", "4a", 0, 0.4881, 0.2833], ["Co", "4a", 0, 0.115, 0.4928]]}}, "run_times": {"relaxation_and_ground_state": ["The learned potential PET-OMat, first guess at the structure, which DFT may not use (10 atoms): 15 s on 4 vCPUs (Intel Xeon).", "r²SCAN single point, 3 runs (10 atoms, spin-polarised): from 99 s (72 k-points) to 6.6 min (320 k-points, light settings) on 4 vCPUs (Intel Xeon), summing to 12 min.", "r²SCAN single point (10 atoms, 420 k-points, spin-polarised, light settings): 61 s on 16 vCPUs (AMD EPYC).", "r²SCAN relaxation, 6 runs (10 atoms, 320 k-points): from 9 s (spin-polarised, 2 steps) to 69 s (spin-polarised, 10 steps) on 16 vCPUs, summing to 3.8 min.", "r²SCAN single point, 15 runs (10 atoms, light settings): from 22 s (420 k-points) to 90 s (420 k-points, spin-polarised) on 4 vCPUs (Intel Xeon), summing to 16 min.", "r²SCAN single point, 60 runs (spin-polarised): from 9 s to 69 s (both of those: 10 atoms, 420 k-points, light settings) on 16 vCPUs, summing to 32 min.", "r²SCAN single point, with its SCF unconverged (10 atoms, 420 k-points, spin-polarised, light settings): 14 min on 4 vCPUs (Intel Xeon).", "r²SCAN single point with band energies (10 atoms, 756 k-points, bands at 301 k-points, spin-polarised): 73 s on 16 vCPUs (Intel Xeon).", "Together these used 13 vCPU-hours."]}}